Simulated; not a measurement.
{"material": "amorphous Co₅₈B₂₈W₉Ta₅", "nominal_atomic_percent": {"B": 28.0, "Co": 58.0, "Ta": 5.0, "W": 9.0}, "how_its_cells_were_made": "The learned potential PET-OMat-S 1.0 cooled 4 melts of about 100 atoms (starting temperature 3300 to 3900 K) at 91 to 110 K/ps, with its pressure corrected to DFT's, to 45% of their starting temperature, and then to 300 K in a few ps. VASP, in r²SCAN at one k-point, with collinear spin from a ferromagnetic start, then relaxed each glass's atoms and volume at 0 K. So fast a quench leaves more disorder than a real glass has, and the composition may really crystallise or unmix.", "cell": "Number 1 of 4. One cell's values scatter about the glass's.", "atoms_in_the_cell": {"B": 28, "Co": 57, "Ta": 5, "W": 9}, "structure": {"method": "A learned potential's quench, relaxed in r²SCAN by VASP.", "cubic_cell_side_angstrom": 9.971, "positions_angstrom": {"B": [[8.18, 3.83, 3.33], [8.59, 2.57, 9.71], [2.51, 5.98, 3.23], [1.68, 9.27, 6.34], [4.29, 5.43, 9.82], [8.87, 1.17, 6.02], [0.77, 8.91, 1.13], [9.39, 5.41, 0.57], [6.93, 3.21, 9.18], [0.93, 2.25, 2.71], [0.39, 7.82, 4.33], [7.12, 1.78, 6.05], [6.83, 8.8, 3.28], [2.76, 7.49, 7.18], [3.94, 6.93, 5.83], [3.24, 9.33, 2.85], [9.94, 3.48, 3.84], [0.11, 2.53, 6.49], [4.74, 3.23, 4.07], [1.18, 7.74, 9.81], [1.87, 2.06, 9.27], [4.28, 3.85, 7.87], [2.87, 0.93, 0.14], [9.24, 1.0, 9.07], [9.86, 3.76, 7.73], [3.81, 0.67, 1.75], [4.6, 8.5, 9.41], [7.89, 8.63, 6.12]], "Co": [[3.25, 5.43, 7.12], [8.82, 9.39, 0.38], [1.83, 9.43, 4.36], [2.63, 1.19, 6.17], [8.39, 4.48, 9.2], [7.33, 3.17, 1.32], [8.79, 1.89, 3.1], [3.81, 5.2, 4.6], [8.19, 5.66, 2.33], [6.2, 3.69, 5.57], [3.74, 3.27, 5.96], [5.05, 2.21, 2.11], [5.07, 3.29, 9.91], [8.58, 3.13, 5.27], [7.59, 7.85, 1.7], [3.73, 1.93, 8.27], [0.63, 1.65, 4.75], [9.8, 1.62, 1.0], [6.18, 4.36, 3.16], [7.46, 0.17, 4.79], [3.82, 6.67, 1.49], [4.88, 0.54, 9.96], [8.51, 9.4, 7.91], [2.9, 6.86, 9.19], [6.65, 2.15, 3.83], [0.59, 3.6, 9.71], [8.39, 2.36, 7.63], [8.24, 7.69, 4.24], [0.54, 0.8, 7.35], [6.63, 8.56, 9.49], [3.71, 9.04, 5.82], [9.43, 6.84, 6.17], [2.93, 8.88, 0.66], [9.73, 3.9, 1.94], [6.01, 6.66, 3.23], [1.7, 0.44, 2.04], [7.83, 5.46, 4.64], [4.8, 7.47, 7.7], [1.76, 7.82, 2.59], [9.8, 7.23, 1.35], [1.79, 3.09, 7.5], [0.31, 5.99, 3.6], [2.86, 4.21, 9.31], [0.83, 8.17, 7.81], [9.69, 9.3, 5.64], [1.91, 7.05, 5.42], [1.86, 3.97, 3.33], [5.87, 5.06, 8.24], [5.07, 0.02, 3.6], [2.46, 2.6, 1.26], [7.13, 7.29, 7.3], [5.7, 5.86, 5.96], [1.05, 0.09, 9.57], [3.79, 7.63, 3.83], [5.08, 1.35, 5.5], [7.16, 1.11, 9.32], [5.89, 2.58, 7.59]], "Ta": [[9.46, 9.48, 2.99], [1.01, 4.61, 5.65], [7.02, 0.57, 1.75], [5.92, 9.89, 7.44], [6.39, 5.84, 0.63]], "W": [[8.69, 7.17, 9.15], [1.59, 5.52, 1.16], [0.87, 5.69, 8.28], [5.2, 8.51, 1.64], [5.86, 8.16, 5.23], [4.01, 4.44, 2.07], [3.04, 9.53, 8.18], [3.09, 1.72, 3.76], [8.07, 4.98, 6.96]]}}, "density": {"method": "The volume that VASP's r²SCAN gave after the learned potential's quench.", "known_error": "Against 31 measured amorphous metals it was 3% high on average, and its root-mean-square error in a change was 9%.", "g_per_cm3": 10.4}}